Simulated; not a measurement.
{"formula": "AgInGeO4", "space_group": "I-4", "property": "elastic stiffness", "method": {"name": "r²SCAN, from the stresses under strains of about 1% with the atoms relaxed, at 0 K", "program": "dft", "known_error": "In our tests of r²SCAN on semiconductors and insulators without moments, the bulk modulus was typically 6% from the measured one (167 crystals), and the shear modulus 4%, mostly too high (57)."}, "notes": ["The constants are the independent ones, in Voigt's notation, with x along a and y in the plane of a and b.", "The first three moduli are a polycrystal's, as Hill's means of Reuss's and Voigt's bounds, and they give the sound speeds and the Debye temperature. The hydrostatic bulk modulus is a single crystal's, in the limit of zero pressure. The minimum conductivity is Cahill's estimate of what vibrations alone would carry in the same solid fully disordered, at high temperature, and isn't the crystal's.", "An elastically stable crystal can still have unstable vibrations.", "The remaining notes are on the crystal's structure and ground state.", "r²SCAN puts Cu's and Ag's filled d levels too high, so such a compound's gap is typically 0.8 to 1.5 eV too narrow, and can close."], "structure": {"cell": {"a": 5.43, "c": 7.789}, "sites": [["Ag", "2a", 0, 0, 0], ["In", "2b", 0, 0, 0.5], ["Ge", "2c", 0, 0.5, 0.25], ["O", "8g", 0.1662, 0.2851, 0.3718]], "relaxed_in": "r²SCAN", "starting_structure": "a calculated one from the Alexandria database"}, "values": {"bulk_modulus_GPa": 62.6, "shear_modulus_GPa": 12.9, "young_modulus_GPa": 36.2, "poisson_ratio": 0.4, "elastically_stable": true, "elastic_constants_GPa": {"C11": 97.3, "C12": 65.5, "C13": 58.1, "C33": 56.9, "C44": 15.0, "C66": 16.9, "C16": 3.7}, "density_g_per_cm3": 5.2, "hydrostatic_bulk_modulus_GPa": 56.8, "bulk_modulus_bounds_GPa": [56.8, 68.3], "shear_modulus_bounds_GPa": [11.8, 14.0], "universal_anisotropy_index": 1.2, "bulk_over_shear_modulus": 4.85, "young_moduli_along_x_y_z_GPa": [35.9, 35.9, 15.4], "linear_compressibilities_along_x_y_z_per_TPa": [-0.48, -0.48, 18.6], "longitudinal_sound_speed_km_per_s": 3.92, "transverse_sound_speed_km_per_s": 1.58, "mean_sound_speed_km_per_s": 1.78, "debye_temperature_K": 209, "minimum_lattice_thermal_conductivity_W_per_m_K": 0.61}, "ground_state": {"method": "r²SCAN", "program": "dft", "energy_above_hull_meV_per_atom": 124, "magnetic_order": "none"}, "run_times": {"this_property": ["r²SCAN relaxation in a fixed cell for the elastic constants, 4 runs (7 atoms, 6×6×6 k-mesh): from 13 s (5 steps) to 22 s (6 steps) on 16 vCPUs, summing to 69 s.", "r²SCAN relaxation in a fixed cell for the elastic constants (7 atoms, 6×6×6 k-mesh, 1 step): 10 s on 4 vCPUs (Intel Xeon).", "Together these used 19 vCPU-minutes."]}}